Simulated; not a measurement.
{"formula": "Ba2AlRuO6", "space_group": "R-3m", "property": "lattice thermal conductivity", "of": {"temperature_K": 600}, "method": {"name": "the phonons' Boltzmann equation with three-phonon, four-phonon and isotope scattering but none by spins, and wave-like tunnelling between branches, on forces from r²SCAN", "program": "The DFT code, phono3py 4.13 and FourPhonon 1.3, with our own scripts for the force constants", "known_error": "In our test of r²SCAN near 300 K on 44 crystals that are bonded in three dimensions, it lay typically 13% above single crystals' measured values and 50% above polycrystals', and one in ten was off by a factor of 2. None of those was a metal or a magnet, or held hydrogen."}, "notes": ["The crystal is taken as perfectly ordered, and any mixing of its elements on one kind of site, as in a solid solution, would usually lower the conductivity, and greatly if their masses differ widely.", "The conductivity is a mean over directions, for the perfect lattice as it is at 0 K, whether or not that survives to this temperature.", "The force constants were fitted to the forces in 70 randomly displaced supercells, with Born charges found by perturbation theory with PBEsol+U, on the crystal as relaxed in that, with a U of 3.5 eV on Ru.", "The forces are those of the antiferromagnetic state that was calculated, at 0 K. Heat that the spins carry is left out, and so is their scattering of phonons. That scattering would lower the lattice's part, above all where the spins are disordered. In our test at 300 K, MnF₂, MnO and MnTe, and NiO and Fe₂O₃ with a U, came out at 0.7 to 1.4 times their measured conductivities, but Cr₂O₃ at 3.4 times.", "The strongest bonds set the cubic forces' share, which says little of a loosely held atom.", "The carriers' medians are weighted by the heat that each mode carries, and that of the free path needn't be the product of the other two. These medians follow whichever modes still carry the heat, so more scattering can raise them.", "Branches are counted from the lowest at each wavevector.", "The phonons' mesh has 441 wavevectors, and a listed mode's share of the heat is that of all its equivalent wavevectors together. The modes nearest Γ also stand for the longer waves that the mesh misses, so their shares, and those of the lowest frequencies, depend on the mesh.", "Tunnelling between branches is in the conductivity, and is left out of the shares of the heat and of the medians.", "An element's sites are numbered in the order in which the structure lists them.", "The heat capacity and the diffusivity too are the vibrations' alone.", "Wavevectors q are in the reciprocal axes of the conventional cell.", "The remaining notes are on the crystal's structure and ground state.", "r²SCAN can choose the wrong magnetic order, or give one to a crystal that really has none."], "caution": "The crystal's structure or ground state is in some doubt; see the notes after the results.", "structure": {"cell": {"a": 5.692, "c": 27.899}, "sites": [["Ba", "6c", 0, 0, 0.1286], ["Ba", "6c", 0, 0, 0.2857], ["Al", "3a", 0, 0, 0], ["Al", "3b", 0, 0, 0.5], ["Ru", "6c", 0, 0, 0.4084], ["O", "18h", 0.1487, 0.8513, 0.4563], ["O", "18h", 0.1635, 0.8365, 0.039]], "relaxed_in": "r²SCAN", "starting_structure": "a calculated one from the Alexandria database"}, "values": {"conductivity_W_per_m_K": 2.8, "conductivity_by_axis_W_per_m_K": {"a": 2.6, "b": 2.6, "c": 3.3}, "isotopically_pure_conductivity_W_per_m_K": 2.8, "conductivity_in_100_nm_grains_W_per_m_K": 2.4, "conductivity_by_axis_within_one_100_nm_grain_W_per_m_K": {"a": 2.2, "b": 2.2, "c": 2.8}, "frequency_below_which_heat_is_carried_in_100_nm_grains_cm-1": {"50%": 69, "90%": 320}, "percent_of_heat_by_the_lowest_three_branches_in_100_nm_grains": 55, "lattice_thermal_diffusivity_mm2_per_s": 0.95, "isochoric_heat_capacity_MJ_per_m3_K": 2.97, "heat_carriers": {"median_free_path_nm": 15, "median_speed_km_per_s": 2.9, "median_lifetime_ps": 5.3, "percent_of_heat_capacity_that_carries_half_the_heat": 0.68}, "frequency_below_which_heat_is_carried_cm-1": {"50%": 61, "90%": 268}, "percent_of_heat_by_frequency_cm-1": {"0 to 50": 29, "50 to 100": 42, "100 to 150": 6, "150 to 200": 5, "200 to 250": 6, "250 to 300": 2, "300 to 350": 2, "350 to 400": 2, "400 to 450": 2, "over 450": 4}, "percent_of_heat_by_branch": {"1": 19, "2": 20, "3": 24, "4": 3, "5": 3, "6": 2, "7 to 60": 29}, "modes_that_carry_the_most_heat": [{"branch": 3, "at": "q = (1/7, 0, 0)", "equivalent_wavevectors": 6, "frequency_cm-1": 58, "speed_km_per_s": 5.6, "lifetime_ps": 8.5, "percent_of_heat": 5.7}, {"branch": 3, "at": "q = (1/7, 0, 1/3)", "equivalent_wavevectors": 6, "frequency_cm-1": 61, "speed_km_per_s": 5.5, "lifetime_ps": 8.6, "percent_of_heat": 4.8}, {"branch": 3, "at": "q = (0, 0, 1/3)", "equivalent_wavevectors": 2, "frequency_cm-1": 27, "speed_km_per_s": 6.6, "lifetime_ps": 37, "percent_of_heat": 3.8}, {"branch": 1, "at": "q = (0, 1/7, 1/3)", "equivalent_wavevectors": 6, "frequency_cm-1": 35, "speed_km_per_s": 3.7, "lifetime_ps": 13, "percent_of_heat": 3.2}, {"branch": 3, "at": "q = (0, 1/7, 1/3)", "equivalent_wavevectors": 6, "frequency_cm-1": 59, "speed_km_per_s": 5.3, "lifetime_ps": 5.8, "percent_of_heat": 3.1}, {"branch": 2, "at": "q = (1/7, 0, 0)", "equivalent_wavevectors": 6, "frequency_cm-1": 33, "speed_km_per_s": 3.3, "lifetime_ps": 12, "percent_of_heat": 2.7}, {"branch": 2, "at": "q = (0, 1/7, 1/3)", "equivalent_wavevectors": 6, "frequency_cm-1": 36, "speed_km_per_s": 3.3, "lifetime_ps": 12, "percent_of_heat": 2.5}, {"branch": 1, "at": "q = (1/7, 0, 1/3)", "equivalent_wavevectors": 6, "frequency_cm-1": 34, "speed_km_per_s": 3.6, "lifetime_ps": 10, "percent_of_heat": 2.4}], "heat_capacity_weighted_anharmonic_linewidth_percent_of_frequency": 4.0, "cubic_forces_at_classical_thermal_displacements_percent_of_harmonic": 21, "four_phonon_percent_of_heat_carrying_phonons_scattering": 10, "tunnelling_percent_of_conductivity": 23}, "ground_state": {"method": "r²SCAN", "program": "dft", "energy_above_hull_meV_per_atom": 0, "magnetic_order": "antiferromagnetic"}, "notes_on_the_results": {"notes": ["The conductivity would be 9% higher without four-phonon scattering, and unchanged in the relaxation-time approximation.", "Our own correction for the longest sound waves, which phono3py's mesh samples poorly, gives 9% of the conductivity.", "The grains' walls are taken to scatter every phonon. The conductivity in grains includes 0.64 W/(m K) of tunnelling, which was calculated again with the walls' scattering added to the modes' widths. The values by axis within one grain include tunnelling.", "Tunnelling isn't calculated again for the mean values without four-phonon scattering and with one isotope of each element, but is held at 0.64 W/(m K).", "By the fitted force constants, the lowest optical mode at Γ is 86 cm⁻¹, moving the atoms mostly perpendicular to c, with 64% of its kinetic energy on Ba (43% on Ba2 and 21% on Ba1), 19% on Ru and 17% on O (14% on O2); and the lowest mode of the waves that double the cell, at q = (0, 0, 3/2), is 47 cm⁻¹, moving the atoms mostly perpendicular to c, with 51% of its kinetic energy on Ba (43% on Ba2), 24% on Ru and 21% on O (16% on O2). A mode can be low because its atoms are heavy, so these shares needn't show which atom is held most loosely.", "A separate calculation of its harmonic spectrum, by frozen waves, found no imaginary mode at its own wavevectors.", "The remaining notes are on the crystal's structure and ground state.", "Without a U, the gap in r²SCAN of a compound with moments on an open d shell can be several times too narrow.", "The ground state leaves out spin–orbit coupling, which is strong on Ru, and can change or remove the moments, and with them the order and any gap."]}, "run_times": {"this_property": ["Drawing of randomly displaced supercells: 2 s on 4 vCPUs (Intel Xeon).", "r²SCAN single point, 74 runs (spin-polarised): from 9 s (60 atoms, 2×2×2 k-mesh) to 88 s (100 atoms, 2×2×2 k-mesh) on 16 vCPUs, summing to 49 min.", "PBEsol+U single point, 2 runs (20 atoms, spin-polarised): 30 s (32 k-points) and 55 s (196 k-points) on 4 vCPUs (Intel Xeon).", "PBEsol+U relaxation (20 atoms, 32 k-points, spin-polarised, 6 steps): 55 s on 4 vCPUs (Intel Xeon).", "PBEsol+U single point with band energies, 3 runs (20 atoms, 196 k-points, spin-polarised): from 11 s (bands at 27 k-points) to 34 s (bands at 47 k-points) on 16 vCPUs, summing to 65 s.", "PBEsol+U DFPT permittivity and Born charges with their ground state (20 atoms, 108 k-points, further k-points of its own for the field's response, spin-polarised): 98 s on 16 vCPUs (Intel Xeon).", "phono3py and FourPhonon, phonon Boltzmann transport with three-phonon scattering and randomly sampled four-phonon processes, after a fit of force constants to given forces (20 atoms, 441 three-phonon q-points): 7.1 min on 16 vCPUs (AMD EPYC).", "Together these used 16 vCPU-hours."]}}